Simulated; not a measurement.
{"formula": "NH4B6PO10(OH)4·H2O", "space_group": "P-1", "property": "band gap", "method": {"name": "HSE06, without phonons or spin–orbit coupling, but for the values that name the coupling", "program": "dft"}, "values": {"band_gap_eV": 7.91, "gap_type": "direct", "valence_top_at": "Γ", "conduction_bottom_at": "Γ", "least_direct_gap_eV": 7.91, "band_gap_with_spin_orbit_eV": 7.91}, "structure": {"cell": {"a": 7.876, "b": 9.092, "c": 9.866, "alpha": 69.51, "beta": 71.36, "gamma": 68.33}, "sites": [["N", "2i", 0.1387, 0.1287, 0.3523], ["H", "2i", 0.0269, 0.105, 0.3379], ["H", "2i", 0.0898, 0.1873, 0.4351], ["H", "2i", 0.1405, 1.0163, 0.7222], ["H", "2i", 0.1442, 0.5819, 0.4884], ["H", "2i", 0.1341, 0.5858, 0.8551], ["H", "2i", 0.1966, 0.2009, 0.2557], ["H", "2i", 0.2391, 0.0209, 0.3831], ["H", "2i", 0.2865, 0.8732, 0.6588], ["H", "2i", 0.333, 0.3331, 0.0013], ["H", "2i", 0.3947, 0.36, 0.3448], ["B", "2i", 0.0483, 0.7816, 0.0385], ["B", "2i", 0.0883, 0.6615, 0.2924], ["B", "2i", 0.2222, 0.4963, 0.1186], ["B", "2i", 0.2732, 0.4326, 0.7293], ["B", "2i", 0.4446, 0.2831, 0.5445], ["B", "2i", 0.4999, 0.1599, 0.7969], ["P", "2i", 0.2632, 0.9767, 0.0082], ["O", "2i", -0.0122, 0.7804, 0.1944], ["O", "2i", 0.0606, 0.6745, 0.4312], ["O", "2i", 0.1092, 0.1335, 0.0373], ["O", "2i", 0.1309, 0.6184, 0.0166], ["O", "2i", 0.143, 0.5704, 0.759], ["O", "2i", 0.1683, 0.9578, 0.6488], ["O", "2i", 0.1911, 0.8724, 0.9602], ["O", "2i", 0.2165, 0.5221, 0.2511], ["O", "2i", 0.3053, 0.417, 0.5873], ["O", "2i", 0.3217, 0.3449, 0.0996], ["O", "2i", 0.3252, 0.878, 0.155], ["O", "2i", 0.3714, 0.3125, 0.8287], ["O", "2i", 0.4241, 0.0177, 0.8813], ["O", "2i", 0.4798, 0.2722, 0.4037], ["O", "2i", 0.4533, 0.8332, 0.3584]], "relaxed_in": "r²SCAN+rVV10", "starting_structure": "a measured one from the Crystallography Open Database"}, "ground_state": {"method": "r²SCAN+rVV10", "program": "dft", "energy_above_hull_meV_per_atom": 1, "band_gap_eV": 6.48, "magnetic_order": "none"}, "notes_on_the_results": {"notes": ["Spin–orbit coupling doesn't change the gap in r²SCAN on this structure, and so is taken not to change HSE06's.", "The remaining notes are on the crystal's structure and ground state.", "Its volume ends 6% smaller than in the measured structure from which it began. The calculation leaves out thermal and zero-point expansion."], "on_the_method": {"known_error": "In our tests on 19 crystals other than halides to which it gave over 6 eV, HSE06 missed the measured gap, mostly an edge of absorption, by 0.65 eV on average, and was usually too narrow."}}, "run_times": {"this_property": ["HSE06 single point with band energies (66 atoms, 12 k-points, bands at 6 k-points): 35 s on 32 vCPUs (AMD EPYC).", "r²SCAN single point, 2 runs (66 atoms): 12 s (3×3×3 k-mesh) and 42 s (80 k-points) on 16 vCPUs (AMD EPYC).", "r²SCAN single point with band energies, 2 runs (66 atoms, 3×3×3 k-mesh): 11 s (bands at 7 k-points) and 40 s (bands at 93 k-points) on 16 vCPUs (AMD EPYC).", "r²SCAN+SOC single point with band energies (66 atoms, 3×3×3 k-mesh, with a search for the band edges over many further k-points): 56 s on 16 vCPUs (Intel Xeon).", "Together these used 62 vCPU-minutes.", "Of these, the runs added for a study of the band edges with spin–orbit coupling (methods run: r²SCAN, r²SCAN+SOC) used 43 vCPU-minutes.", "A calculation may also rest on runs that weren't added for it."]}}